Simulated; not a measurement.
{"formula": "HfMnCu4", "space_group": "F-43m", "property": "plasma frequency and Fermi velocity", "method": {"name": "r²SCAN", "program": "The DFT code and BoltzTraP2 26.3.1", "known_error": "In our tests on 28 metals, its plasma frequencies missed the measured ones by 13% in the median and were mostly too high, most of all in the magnets Fe and FeSn, at 1.7 and 2.6 times the measured."}, "notes": ["BoltzTraP2 interpolated the bands from 220 irreducible k-points. The sums over the Fermi surface are at 300 K, without spin–orbit coupling. The plasma frequency is Drude's, unscreened. All electrons are taken to have one mean free path λ, which isn't calculated. Correlations that make electrons heavier are left out.", "These are the figures of the magnetic order that is given, and can change much with that order.", "The remaining notes are on the crystal's structure and ground state.", "r²SCAN can give a metal moments that are too large, or that the real one lacks, and can choose the wrong order."], "caution": "The crystal's structure or ground state is in some doubt; see the notes after the results.", "values": {"plasma_frequency_eV": 4.41, "rms_fermi_velocity_1e5_m_per_s": 3.96, "resistivity_times_mean_free_path_1e-16_ohm_m2": 10.6, "spin_polarisation_of_current_percent": 5}, "structure": {"cell": {"a": 6.893}, "sites": [["Hf", "4a", 0, 0, 0], ["Mn", "4c", 0.25, 0.25, 0.25], ["Cu", "16e", 0.6245, 0.6245, 0.6245]], "relaxed_in": "r²SCAN", "starting_structure": "a calculated one from the Alexandria database"}, "ground_state": {"method": "r²SCAN", "program": "dft", "energy_above_hull_meV_per_atom": 29, "magnetic_order": "ferromagnetic", "kind_of_order_is_decided_in_this_method": false}, "notes_on_the_results": {"notes": ["The mean plasma frequency is 3.20 eV for the majority spin and 3.04 eV for the minority spin, which add in squares. In these sums the two spins have 0.28 and 0.36 states per eV and atom, with root-mean-square velocities of 4.34 and 3.64 × 10⁵ m/s. With one relaxation time, the current's spin polarisation is 5%, in favour of the majority spin.", "The remaining notes are on the crystal's structure and ground state.", "The magnetic order is undecided, since the lowest states are too close to rank with confidence."]}, "run_times": {"this_property": ["r²SCAN single point with band energies, 2 runs (6 atoms, 10×10×10 k-mesh, spin-polarised): 34 s (bands at 45 k-points) and 45 s (bands at 104 k-points) on 4 vCPUs (Intel Xeon).", "r²SCAN single point with band energies, 3 runs (6 atoms, 10×10×10 k-mesh, spin-polarised): from 26 s (bands at 220 k-points) to 32 s (bands at 320 k-points) on 16 vCPUs (Intel Xeon), summing to 87 s.", "BoltzTraP2, band interpolation and Boltzmann transport, 3 runs (6 atoms, 11 bands): from 8 s (45 irreducible k-points) to 8 s (220 irreducible k-points) on 4 vCPUs (Intel Xeon), summing to 24 s.", "Together these used 30 vCPU-minutes."]}}